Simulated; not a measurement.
{"material": "amorphous Fe₃₇Ni₃₆B₁₂Si₁₀Cr₅", "nominal_atomic_percent": {"B": 12.0, "Cr": 5.0, "Fe": 37.0, "Ni": 36.0, "Si": 10.0}, "how_its_cells_were_made": "The learned potential PET-OMat-S 1.0 cooled 6 melts of about 100 atoms (starting temperature 2600 to 3000 K) at 72 to 82 K/ps, with its pressure corrected to DFT's, to 45% of their starting temperature, and then to 300 K in a few ps. VASP, in r²SCAN at one k-point, with collinear spin from a ferromagnetic start, then relaxed each glass's atoms and volume at 0 K. So fast a quench leaves more disorder than a real glass has, and the composition may really crystallise or unmix.", "cell": "Number 4 of 5. One cell's values scatter about the glass's.", "atoms_in_the_cell": {"B": 12, "Cr": 5, "Fe": 37, "Ni": 36, "Si": 10}, "structure": {"method": "A learned potential's quench, relaxed in r²SCAN by VASP.", "cubic_cell_side_angstrom": 10.249, "positions_angstrom": {"B": [[7.84, 7.76, 8.96], [0.43, 7.46, 7.67], [4.24, 7.3, 3.57], [9.13, 0.67, 8.31], [7.18, 7.39, 2.19], [9.5, 5.59, 1.02], [1.16, 1.41, 6.19], [5.96, 2.27, 1.53], [2.03, 3.41, 8.55], [8.61, 4.69, 9.79], [3.04, 3.45, 1.5], [0.98, 4.51, 4.48]], "Cr": [[9.06, 4.05, 4.7], [2.25, 7.49, 6.74], [10.22, 5.87, 5.98], [0.45, 8.05, 5.28], [2.73, 10.24, 7.11]], "Fe": [[1.26, 6.21, 1.15], [9.82, 6.51, 9.35], [1.21, 0.11, 4.37], [2.96, 8.73, 4.74], [8.87, 2.44, 9.83], [0.11, 1.77, 2.23], [6.72, 0.97, 5.42], [4.28, 3.78, 8.26], [4.8, 3.89, 0.45], [8.0, 5.47, 2.65], [7.29, 3.26, 6.14], [1.71, 0.04, 1.61], [9.57, 9.84, 2.66], [3.75, 9.38, 0.16], [3.91, 6.17, 8.17], [0.78, 1.75, 8.26], [0.91, 3.57, 6.57], [0.41, 4.21, 9.88], [2.24, 6.36, 4.12], [2.87, 7.85, 1.96], [4.76, 3.45, 2.85], [1.6, 2.29, 0.38], [3.8, 1.01, 5.01], [8.3, 8.69, 0.99], [4.57, 7.26, 5.83], [0.88, 8.16, 3.01], [2.74, 4.72, 10.02], [9.91, 0.46, 0.24], [5.26, 9.19, 4.19], [5.5, 10.23, 8.76], [3.68, 9.98, 2.76], [0.34, 9.77, 6.95], [3.44, 1.67, 9.13], [7.9, 1.2, 1.6], [2.08, 7.56, 9.34], [10.23, 5.88, 3.19], [2.94, 2.51, 6.76]], "Ni": [[5.11, 9.61, 6.47], [7.64, 9.75, 7.36], [1.4, 5.44, 8.0], [5.79, 5.68, 9.42], [7.83, 5.77, 8.11], [9.31, 3.73, 1.71], [8.66, 7.67, 3.69], [7.66, 0.08, 9.68], [5.06, 3.08, 5.26], [9.36, 1.68, 6.32], [4.42, 5.41, 4.35], [5.77, 5.77, 1.82], [2.79, 3.68, 4.48], [6.28, 7.55, 7.59], [8.78, 7.7, 6.95], [5.2, 1.72, 7.24], [7.31, 2.96, 3.12], [7.25, 9.56, 3.13], [5.85, 0.05, 1.1], [6.32, 6.92, 4.0], [4.0, 1.61, 1.23], [5.61, 1.23, 3.28], [7.72, 6.39, 0.39], [5.32, 8.16, 2.0], [7.14, 3.89, 0.79], [0.53, 8.47, 0.66], [1.37, 4.0, 2.47], [6.09, 8.19, 9.97], [5.98, 2.0, 9.8], [9.54, 8.9, 8.9], [5.75, 5.16, 6.67], [3.4, 5.39, 2.11], [8.9, 9.76, 5.12], [7.53, 1.79, 7.89], [0.72, 2.43, 4.48], [9.15, 3.8, 7.79]], "Si": [[6.8, 3.79, 8.64], [7.06, 8.52, 5.51], [3.17, 5.05, 6.28], [4.15, 6.75, 0.32], [2.48, 1.92, 2.96], [4.17, 8.4, 8.2], [7.75, 6.07, 5.77], [1.67, 10.11, 9.44], [6.46, 4.63, 4.29], [8.78, 1.5, 4.06]]}}, "density": {"method": "The volume that VASP's r²SCAN gave after the learned potential's quench.", "known_error": "Against 31 measured amorphous metals it was 3% high on average, and its root-mean-square error in a change was 9%.", "g_per_cm3": 7.48}}